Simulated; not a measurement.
{"formula": "NH4CoBr3", "space_group": "P-1", "property": "orbital make-up of the electronic states", "method": {"name": "r²SCAN+U+rVV10 (U = 2.3 eV on Co), with Löwdin's projections of the states", "program": "our DFT code", "known_error": "In our tests on eleven compounds of Cr to Ni, VASP's U, which acts on other orbitals than our DFT code's, gave the d states 1 to 9 points more of the valence edge, in one made the lowest empty state another band's, and moved the d states' centre up by up to 0.4 eV and the anion's p down by up to 0.6 in the five where those were compared, while another choice of orbitals often changes a share by 10 to 60% of itself."}, "notes": ["Our DFT code projects the states on free atoms' orbitals, made orthogonal by Löwdin's method, and our own script averages over energy, so counts and shares are approximate.", "A shell's centre is the mean energy of the middle 80% of its filled states, over all its element's atoms, and its marks are the means around their 10% and 90% points. Its count includes its share of the bonds, so a formally empty shell has one too.", "What a shell has below the lowest energy that is counted, as in the 2s bands of N, O and F, is left out, so its count can be short.", "Energies are from the valence-band top, and states are counted down to −12 eV. A shell may have gaps between its marks, so its centre is a mean and needn't be a level. Weight in a distant band can pull a mark far out, and the centre too.", "The U lowers the filled states of the shell that it acts on and raises the empty ones, so these figures depend on its size.", "The shares of the highest filled and the lowest empty state are means over any states that are degenerate with them. Those within 0.3 eV can differ, since a flatter band nearby can outweigh that state.", "The rest of the states lies in shells that aren't named, such as most elements' outer s, or in no orbital, as between the atoms. Most metals' empty p shells aren't projected on, so their neighbours' counts and shares take in part of that weight.", "These states are calculated without spin–orbit coupling, which would split Br 4p.", "The remaining notes are on the crystal's structure and ground state.", "In our tests on five chlorides and bromides, the gap in r²SCAN with a U was up to 1.5 eV too narrow.", "r²SCAN+U+rVV10 can choose the wrong magnetic order, or give one to a crystal that really has none."], "caution": "The crystal's structure or ground state is in some doubt; see the notes after the results.", "structure": {"cell": {"a": 7.272, "b": 6.304, "c": 7.364, "alpha": 88.62, "beta": 59.59, "gamma": 84.04}, "sites": [["N", "2i", 0.1665, 0.7172, 0.6569], ["H", "2i", 0.0262, 0.7417, 0.8002], ["H", "2i", 0.1515, 0.7976, 0.5412], ["H", "2i", 0.1982, 0.5575, 0.6164], ["H", "2i", 0.2926, 0.7639, 0.6672], ["Co", "1d", 0.5, 0, 0], ["Co", "1e", 0.5, 0.5, 0], ["Br", "2i", 0.1697, 0.7914, 0.1917], ["Br", "2i", 0.3076, 0.2787, 0.87], ["Br", "2i", 0.3694, 0.2568, 0.3259]], "relaxed_in": "r²SCAN+U+rVV10 (U = 2.3 eV on Co)", "starting_structure": "a calculated one from the Alexandria database"}, "values": {"filled_shells": {"N 2p": {"electrons_per_atom": 4.2, "centre_eV": -8.45, "lower_mark_eV": -8.5, "upper_mark_eV": -8.1}, "H 1s": {"electrons_per_atom": 0.5, "centre_eV": -8.45, "lower_mark_eV": -8.5, "upper_mark_eV": -7.3}, "Co 3d": {"electrons_per_atom": 7.3, "centre_eV": -3.42, "lower_mark_eV": -5.0, "upper_mark_eV": -1.0}, "Br 4p": {"electrons_per_atom": 5.6, "centre_eV": -1.77, "lower_mark_eV": -3.7, "upper_mark_eV": -0.5}}, "shares_within_0.3_eV_of_the_valence_band_top_percent": {"Br 4p": 86, "Co 3d": 13, "the rest": 1}, "shares_within_0.3_eV_of_the_conduction_band_bottom_percent": {"Co 3d": 94, "Br 4p": 4, "the rest": 2}, "shares_of_the_highest_filled_state_percent": {"Br 4p": 87, "Co 3d": 12, "the rest": 1}, "shares_of_the_lowest_empty_state_percent": {"Co 3d": 93, "Br 4p": 3, "the rest": 3}}, "ground_state": {"method": "r²SCAN+U+rVV10", "program": "our DFT code", "energy_above_hull_meV_per_atom": 10, "magnetic_order": "antiferromagnetic"}, "notes_on_the_results": {"notes": ["The remaining notes are on the crystal's structure and ground state.", "The crystal's relaxation began in space group P-1 with 36 atoms in the primitive cell, and ended within 0.03 Å of a smaller cell in that group.", "The electrons with a U may settle in several states, and this is the lowest that a search found in this cell."]}, "run_times": {"this_property": ["Our DFT code, r²SCAN+U+rVV10 single point with density of states (36 atoms, 48 k-points, 360-point k-mesh for the density of states, spin-polarised): 8.5 min on 16 vCPUs (Intel Xeon)."]}}